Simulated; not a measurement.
{"formula": "BaSr2O3", "space_group": "Immm", "property": "point defect", "of": {"defect": "Ba on Sr's site"}, "method": {"name": "DD-RSH-CAM supercell at one k-point, with the atoms held where r²SCAN left them after a search in PBEsol, and corrected for its size", "program": "VASP 6.6.1, with our DFT code for the band gap and the permittivities, and pydefect 0.10.1 for the correction"}, "notes": ["Charges from +2 to −2 were calculated, in a supercell of 54 atoms whose images lie 11.2 Å apart. There, at one mean-value k-point, away from Γ, VASP relaxed 17 defect structures with PBEsol, and then, with r²SCAN, the best at each charge that the defect held. A relaxation stops, often at its first step in the second functional, once it is predicted to gain under 4 meV more in the first or 8 meV in the second, and that gain is counted. One that runs out of steps may have up to 50 meV left. The size correction (after Kumagai and Oba) uses a static permittivity of 24 to 33 by axis.", "VASP then ran DD-RSH-CAM on four of the defect's structures and on the perfect cell, with the atoms held. Those are the states that were stable in r²SCAN or might become so, and the hybrid hasn't tested any other charge. The valence-band top is the perfect cell's highest level, moved by r²SCAN's step from its k-point to the true top, and the gap of 5.4 eV is DD-RSH-CAM's by our DFT code. DD-RSH-CAM's share of exact exchange falls from 100% at short range to 27% at long range, which is the inverse of the crystal's electronic permittivity, and is half way between at 0.3 Å.", "An electron that might trap itself beside it wasn't sought. Only the nearest neighbours are listed, so longer bonds may be left out.", "In our tests on nine oxides of Zn, Cd or main-group metals, DD-RSH-CAM's gap was always wider than the measured one, by 0.7 eV on average. So this gap may be too wide, and levels may lie nearer one edge or both than is given.", "The remaining notes are on the crystal's structure and ground state.", "The gap in r²SCAN is typically 20 to 30% too narrow, by our tests."], "caution": "Some of these results are doubtful; see the notes after them.", "values": {"host_band_gap_eV": 5.39, "stable_charges": null, "transition_levels": [{"charges": "+1/0", "above_valence_band_eV": null, "below_conduction_band_eV": null}]}, "structure": {"cell": {"a": 3.726, "b": 5.301, "c": 11.267}, "sites": [["Ba", "2a", 0, 0, 0], ["Sr", "4i", 0, 0, 0.3316], ["O", "2d", 0.5, 0, 0.5], ["O", "4j", 0.5, 0, 0.1783]], "relaxed_in": "r²SCAN", "starting_structure": "a calculated one from the Alexandria database"}, "ground_state": {"method": "r²SCAN", "program": "our DFT code", "energy_above_hull_meV_per_atom": 25, "magnetic_order": "none"}, "notes_on_the_results": {"notes": ["The study in r²SCAN has these doubts. A hole traps itself beside it by 0.18 eV, and in the perfect crystal by 0.24 eV, so the defect hardly binds it, and the energy and levels at a charge of +1 aren't counted. The hybrid ran only on its structures, so a level beside a charge of +1 isn't settled here either.", "As the Fermi level rises through the gap, the defect's charge seems to go from +1 to 0. (+1/0) isn't settled, and came out 1.08 eV above the valence-band top and 4.31 eV below the conduction-band bottom. No negative state was found to be stable in the gap.", "Counting from the valence-band top, the study from r²SCAN's energies, in HSE06's gap of 3.9 eV, has (+1/0) at 0.18 eV. That puts (+1/0) 3.74 eV below HSE06's conduction-band bottom. That study's energy at a charge of +1 isn't plain r²SCAN's, whose self-interaction tends to spread a carrier. The trapped hole's energy is taken from its orbital, as calculated in the same structure without that carrier. Not all of that study's levels are settled.", "At a charge of 0, it has 6 O at 2.64 to 2.76 Å, where Sr had 6 O at 2.54 to 2.66 Å. At a charge of +1, with one unpaired electron and 85% of the atoms' spin on one O, it has 6 O at 2.58 to 2.75 Å, where Sr had 6 O at 2.54 to 2.66 Å.", "At a charge of +2, DD-RSH-CAM leaves a force of 1.1 eV/Å, net of any in the perfect cell, on an atom of a localised state that misses being stable by 0.37 eV, so that state might gain up to some tenths of an eV by relaxing.", "Another form of this crystal is 4 meV per atom lower, so this one may be unstable to a distortion that this supercell can't hold."], "on_the_method": {"known_error": "This sort of defect wasn't checked systematically, but donors' levels deeper than 0.1 eV were 0.4 eV from measured ones on average, and anion vacancies' 0.2 eV."}}, "run_times": {"this_property": ["Our DFT code, r²SCAN DFPT permittivity and Born charges with their ground state (6 atoms, 135 k-points, further k-points of its own for the field's response): 23 s on 4 vCPUs (AMD EPYC).", "Our DFT code, RPA@r²SCAN dielectric matrix at one q-point with its ground state (6 atoms, 9 k-points, 999 empty bands, 150 eV screening cutoff): 11 s on 16 vCPUs (Intel Xeon).", "Our DFT code, DD-RSH-CAM single point (6 atoms, 72 k-points): 28 s on 16 vCPUs (Intel Xeon).", "Our DFT code, DD-RSH-CAM's screened stand-in single point with band energies (6 atoms, 72 k-points, bands at 1 k-point): 43 s on 16 vCPUs (Intel Xeon).", "Our DFT code, r²SCAN single point (6 atoms, 72 k-points): 7 s on 4 vCPUs (AMD EPYC).", "Our DFT code, HSE06 single point with band energies (6 atoms, 72 k-points, bands at 1 k-point): 9 s on 16 vCPUs (AMD EPYC).", "Our DFT code, r²SCAN single point with band energies (6 atoms, 243 k-points, bands at 4 k-points): 8 s on 4 vCPUs (AMD EPYC).", "Our DFT code, r²SCAN DFPT Γ-point phonons, permittivity and Born charges with their ground state (6 atoms, 135 k-points, further k-points of its own for the field's response): 19 s on 16 vCPUs (AMD EPYC).", "pydefect, finite-size charge corrections, 22 runs: 1 to 4 s each on 4 vCPUs, summing to 55 s.", "Its runs, timed or not, include those on the perfect crystal, and the semilocal search for the defect's structures."]}}